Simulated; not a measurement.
{"formula": "CaCuP2O7", "space_group": "P2_1/c", "property": "refractive index and optical absorption", "method": {"name": "r²SCAN by independent particles, moved to HSE06's gap, without excitons, local fields, phonons or spin–orbit coupling", "program": "dft", "known_error": "We have no test on magnets, and in our tests on 54 other crystals with direct gaps over 1.2 eV, it missed the refractive index measured below the gap by 3% on average."}, "notes": ["The onsets share the error of HSE06's gap. In our tests on nine magnetic oxides of copper, HSE06's gap was always wider than the measured one, by 1.4 eV on average.", "Coordinates of k are in the reciprocal axes of the conventional cell.", "The remaining notes are on the crystal's structure and ground state.", "r²SCAN can choose the wrong magnetic order, or give one to a crystal that really has none."], "caution": "Some of these results are doubtful; see the notes after them.", "structure": {"cell": {"a": 5.233, "b": 8.035, "c": 13.256, "beta": 111.72}, "sites": [["Ca", "4e", 0.0126, 0.1786, 0.2242], ["Cu", "4e", 0.3163, 0.64, 0.6109], ["P", "4e", 0.3265, 0.2011, 0.0148], ["P", "4e", 0.4108, 0.0277, 0.6643], ["O", "4e", 0.1158, 0.1851, 0.9018], ["O", "4e", 0.1782, 0.0434, 0.7054], ["O", "4e", 0.2517, 0.1021, 0.0995], ["O", "4e", 0.3108, 0.1059, 0.5455], ["O", "4e", 0.3303, 0.6229, 0.7657], ["O", "4e", 0.3738, 0.6653, 0.4716], ["O", "4e", 0.498, 0.6496, 0.1547]], "relaxed_in": "r²SCAN", "starting_structure": "a measured one from the Crystallography Open Database"}, "values": {"refractive_index_at_long_wavelengths": 1.65, "electronic_permittivity": 2.73, "refractive_index_at_589_nm": 1.67, "refractive_index_at_589_nm_by_polarisation": {"nearly perpendicular to the bc plane": 1.64, "along b": 1.68, "at 8° from c": 1.69}, "birefringence_at_long_wavelengths": 0.044, "birefringence_at_589_nm": 0.051, "abbe_number": 58, "onset_of_direct_absorption_at_1_per_μm_eV": 4.31, "onset_above_band_gap_eV": 0.01, "onset_of_direct_absorption_at_10_per_μm_eV": 5.23, "direct_absorption_at_589_nm_per_μm": 0, "efficiency_of_an_ideal_solar_cell_0.5_μm_thick_by_direct_absorption_percent": 0.0}, "ground_state": {"method": "r²SCAN", "program": "dft", "energy_above_hull_meV_per_atom": 0, "magnetic_order": "antiferromagnetic"}, "notes_on_the_results": {"notes": ["Every transition is moved up by 2.74 eV, which makes the least direct gap 4.31 eV, as in HSE06. That is also its band gap, to within 0.02 eV.", "The transition across r²SCAN's least direct gap, at the zone-boundary point k = (0.5, 0.5, −0.5), is forbidden or nearly so: its Kane energy 2|p|²/m is under 0.01 eV. No transition at that point up to 3.0 eV higher has a mean Kane energy of 1 eV.", "Some polarisation reaches 1 per μm at 4.31 eV, and each has done so by 4.70 eV. But they don't all reach it at once until 5.14 eV.", "Up to 11 eV, the mean ε₂, smoothed, has peaks of 1.0 at 5.9 eV and 0.82 at 7.4 eV.", "The shift exceeds the gap that it corrects, so the strength of the absorption near the edge is uncertain. Where that absorption is strong, the index is uncertain too, even at long wavelengths. In a magnet one shift for all transitions is crude, and those within an ion's own shell, which colour many such crystals, are missing.", "The remaining notes are on the crystal's structure and ground state.", "Learned potentials relaxed some other structures of this formula and put them higher, and DFT didn't calculate them, so one may still be lower.", "Without a U, the gap in r²SCAN of a compound with moments on an open d shell can be several times too narrow."]}, "run_times": {"this_property": ["HSE06 single point with band energies (44 atoms, 16 k-points, bands at 1 k-point, spin-polarised): 68 s on 32 vCPUs (AMD EPYC).", "r²SCAN single point with independent-particle optics, 2 runs (44 atoms, 72 k-points, spin-polarised): 1.9 min (1 k-point for the optics, 80 empty bands) and 23 min (138 empty bands) on 16 vCPUs (AMD EPYC).", "Together these used 7.1 vCPU-hours."]}}